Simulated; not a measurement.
{"formula": "Be2SiO4", "space_group": "R-3", "property": "relaxed structure and ground state", "method": {"name": "r²SCAN+rVV10", "program": "dft", "in_general": "The crystal is relaxed with density functional theory in a plane-wave PAW code, using r²SCAN+rVV10, with spin. That is r²SCAN, a meta-GGA functional, with the nonlocal rVV10 term for dispersion forces. DFT starts from a learned potential's guess (PET-MAD or PET-OMat) where that lies near the starting structure, and from the starting structure too where the guess goes far. A few collinear magnetic orders are tried wherever a moment survives, and the relaxation keeps the starting symmetry unless such an order lowers it. All this is at 0 K, for perfectly ordered crystals, without zero-point energy, spin–orbit coupling or a Hubbard U."}, "structure": {"cell": {"a": 12.444, "c": 8.229}, "sites": [["Be", "18f", 0.0157, 0.2101, 0.4156], ["Be", "18f", 0.0176, 0.2118, 0.0844], ["Si", "18f", 0.0161, 0.2116, 0.7499], ["O", "18f", 0.0002, 0.6672, 0.5834], ["O", "18f", 0.0869, 0.209, 0.5845], ["O", "18f", 0.0881, 0.2095, 0.2498], ["O", "18f", 0.088, 0.21, 0.9154]], "relaxed_in": "r²SCAN+rVV10", "starting_structure": "a measured one from the Crystallography Open Database", "before_relaxation": {"space_group": "R-3", "cell": {"a": 12.472, "c": 8.251}, "sites": [["Be", "18f", 0.0159, 0.2102, 0.4156], ["Be", "18f", 0.0178, 0.2119, 0.0846], ["Si", "18f", 0.016, 0.2116, 0.7499], ["O", "18f", 0.0001, 0.6672, 0.5834], ["O", "18f", 0.0866, 0.2089, 0.5849], ["O", "18f", 0.0885, 0.2097, 0.2497], ["O", "18f", 0.0878, 0.2101, 0.915]]}}, "values": {"volume_Å3_per_atom": 8.76, "density_g_per_cm3": 2.98, "formation_energy_eV_per_atom": -3.055, "cohesive_energy_eV_per_atom": 6.48, "band_gap_eV": 6.61, "least_direct_gap_eV": 6.65, "magnetic_order": "none"}, "measured": ["Measured at an unlisted temperature: a = 12.472 Å and c = 8.251 Å (Downs and Gibbs, American Mineralogist 72, 769, 1987; COD 9001088). The relaxed volume is 0.7% smaller. In the measured cell, the relaxed fractional coordinates put every atom within 0.01 Å of its measured place."], "notes_on_the_results": {"notes": ["Relaxed Be₂SiO₄: space group R-3, 42 atoms in the primitive cell, 8.76 Å³ per atom, 2.98 g/cm³", "Neighbours: Be1 and Be2 have 4 O at 1.63 to 1.65 Å [BeO₄ tetrahedron, angles 108 to 114°]. Si has 4 O (3 at 1.63 and 1 at 1.64 Å) [SiO₄ tetrahedron]. O1, O2, O3 and O4 have 1 Si at 1.63 to 1.64 Å and 2 Be at 1.63 to 1.65 Å. The shortest Be–Be distance is 2.73 Å, Be–Si 2.75 Å and Si–Si 3.71 Å.", "Formation energy: −3.055 eV per atom, from hcp Be (space group P6_3/mmc), Si (space group Fd-3m) and O₂ molecules.", "Cohesive energy: 6.48 eV per atom, from free atoms. The elements' own are Be 3.89, Si 4.82, O 2.85. The calculated values leave out spin–orbit coupling, which hardly changes the cohesive energy of this crystal. That estimate has only the changes in the elements' own cohesive energies.", "Magnetism: no moments survive from a start with parallel spins.", "Band gap (r²SCAN+rVV10): 6.61 eV, indirect, from a point near k = (0, 0, 0.39) to Γ. At their nearest, the two edges' k-points lie 0.30 Å⁻¹ apart. The least direct gap is 6.65 eV, at Γ. Here k is in the reciprocal axes of the conventional cell."]}, "run_times": {"this_calculation": ["The learned potential PET-MAD, first guess at the structure, which DFT may not use (42 atoms): 22 s on 4 vCPUs (AMD EPYC).", "r²SCAN+rVV10 single point, 2 runs (42 atoms): 5 s (3×3×3 k-mesh, spin-polarised) and 7 s (5×5×5 k-mesh) on 16 vCPUs (AMD EPYC).", "r²SCAN+rVV10 relaxation (42 atoms, 3×3×3 k-mesh, 5 steps): 5 s on 16 vCPUs (AMD EPYC).", "r²SCAN+rVV10 single point with band energies, 3 runs (42 atoms, 3×3×3 k-mesh): from 6 s (bands at 10 k-points) to 11 s (bands at 51 k-points) on 16 vCPUs, summing to 23 s.", "Together these used 12 vCPU-minutes."]}}